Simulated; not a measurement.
{"formula": "AgIr5S8", "space_group": "F-43m", "property": "band gap", "method": {"name": "HSE06, without phonons or spin–orbit coupling", "program": "dft", "known_error": "In our tests HSE06 and r²SCAN disagreed on which magnets are half-metals, as on Co₂MnSi and Co₂FeSi, and we have no test of one spin's gap against measurement."}, "notes": ["HSE06 exaggerates a metal's splitting of the spins, and can make a half-metal of one that really has no such gap, or no moments.", "The calculation keeps the crystal's symmetry, so it could miss a gap that needs orbitals or charges to order, or atoms to pair.", "Spin–orbit coupling, which is left out, can open a gap in a partly filled 4d or 5d shell.", "An atomic sphere holds only a third to three quarters of a 4d or 5d ion's spin.", "The remaining notes are on the crystal's structure and ground state.", "The magnetic orders were compared without spin–orbit coupling, which is strong on Ir, and can change which is lowest.", "r²SCAN can give a metal moments that are too large, or that the real one lacks, and can choose the wrong order."], "caution": "The crystal's structure or ground state is in some doubt; see the notes after the results.", "structure": {"cell": {"a": 9.994}, "sites": [["Ag", "4a", 0, 0, 0], ["Ir", "4c", 0.25, 0.25, 0.25], ["Ir", "16e", 0.6263, 0.6263, 0.6263], ["S", "16e", 0.3855, 0.3855, 0.3855], ["S", "16e", 0.8594, 0.8594, 0.8594]], "relaxed_in": "r²SCAN", "starting_structure": "a calculated one from the Alexandria database"}, "values": {"band_gap_eV": 0.0, "gap_of_one_spin_eV": 0.97, "sizes_of_the_largest_moments_within_atomic_spheres_μB": {"Ir": 0.96}}, "ground_state": {"method": "r²SCAN", "program": "dft", "energy_above_hull_meV_per_atom": 104, "band_gap_eV": 0.0, "band_gap_with_spin_orbit_eV": 0.0, "magnetic_order": "ferromagnetic"}, "notes_on_the_results": {"notes": ["It is a half-metal in HSE06: the minority spin has a gap of 0.97 eV, with the Fermi level about 0.3 eV above the gap's lower edge.", "In r²SCAN it is a half-metal too.", "The remaining notes are on the crystal's structure and ground state.", "The Ir ions lie on a symmetry axis and, by a rough count from the net moment, may have their d level partly filled. Uniform strains that split it led to no clearly lower state, but no run started from a Jahn–Teller distortion that alternates from ion to ion. So r²SCAN could have missed a gap that needs such a distortion, or an order of the orbitals or charges."]}, "run_times": {"this_property": ["HSE06 single point with band energies, 2 runs (14 atoms, 4×4×4 k-mesh, bands at 2 k-points, spin-polarised): 62 to 79 s each on 16 vCPUs (AMD EPYC).", "PBEsol+U single point, 4 runs (14 atoms, 2×2×2 k-mesh, spin-polarised): 7 to 10 s each on 4 vCPUs (AMD EPYC), summing to 34 s.", "PBEsol+U search for the lowest filling of the orbitals (14 atoms, 2×2×2 k-mesh, spin-polarised, light settings): 5 s on 4 vCPUs (AMD EPYC).", "Together these used 40 vCPU-minutes."]}}